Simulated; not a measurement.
{"formula": "Co2Ta11Se8", "space_group": "Pnnm", "property": "magnetic moments under pressure", "method": {"name": "r²SCAN, from cells of slightly less and more volume with the shape and atoms relaxed, at 0 K", "program": "dft", "known_error": "In our tests of r²SCAN on three strongly magnetic metals, the net moment's fall with pressure was within 12% of the measured one in two of them, but three times too small in YFe₂, and in 29 crystals whose d ln m/d ln V was 1 or more, another meta-GGA found no magnetic order in half, and typically differed by a factor of two in the rest."}, "notes": ["The values leave out spin–orbit coupling.", "The remaining notes are on the crystal's structure and ground state.", "r²SCAN can give a metal moments that are too large, or that the real one lacks, and can choose the wrong order."], "caution": "Some of these results are doubtful; see the notes after them.", "values": {"log_moment_slope_with_log_volume": null, "hydrostatic_bulk_modulus_GPa": 85.4}, "structure": {"cell": {"a": 12.085, "b": 19.649, "c": 3.419}, "sites": [["Co", "4g", 0.0927, 0.1275, 0], ["Ta", "2a", 0, 0, 0], ["Ta", "4g", 0.0518, 0.7572, 0], ["Ta", "4g", 0.3217, 0.5522, 0], ["Ta", "4g", 0.3252, 0.1458, 0], ["Ta", "4g", 0.3463, 0.7124, 0], ["Ta", "4g", 0.4371, 0.3842, 0], ["Se", "4g", 0.1113, 0.5539, 0], ["Se", "4g", 0.205, 0.9441, 0], ["Se", "4g", 0.2847, 0.2841, 0], ["Se", "4g", 0.4598, 0.8256, 0]], "relaxed_in": "r²SCAN", "starting_structure": "a calculated one from the Materials Project"}, "ground_state": {"method": "r²SCAN", "program": "dft", "energy_above_hull_meV_per_atom": 2, "magnetic_order": "antiferromagnetic"}, "notes_on_the_results": {"notes": ["With 2% less and more volume (steps of 0.02 in ln V), and the shape and atoms relaxed, in the same magnetic order, the pressure changes by +1.85 and −1.57 GPa, which is a bulk modulus of 85.4 GPa. Each 1% of volume changes a by 0.32%, b by 0.41% and c by 0.27%.", "The integral of the spin density's size, which is 0.23 μB per atom, changes by −1.41% when squeezed and by +0.78% when stretched. Those make no single slope, as where the spin state changes. The squeezed side alone gives a d ln m/d ln V of 0.70 and the stretched side 0.39, and neither counts as a result."]}, "run_times": {"this_property": ["r²SCAN relaxation in a fixed cell, 6 runs (84 atoms, 60 k-points, spin-polarised): from 16 min (4 steps) to 46 min (3 steps) on 16 vCPUs, summing to 3.2 h."]}}